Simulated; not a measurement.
{"film": "amorphous In–Ga–Zn oxide (In:Ga:Zn = 1:1:2)", "defect": "one Cl in place of an O", "series": "Cl atoms in place of O in amorphous In–Ga–Zn oxide (In:Ga:Zn = 1:1:2), from site to site", "method": "Plane-wave PAW DFT in our DFT code, at the one k-point (¼, ¼, ¼) and at the film's own fixed lattice. r²SCAN found the structures, with the middle of a smooth cutoff at 330 eV in the searches and then at 540 eV. HSE06, DD-PBE0 and HISS are single points at those structures, at 510 eV. DD-PBE0 has 1/ε∞ = 0.28 of exact exchange, by the film's calculated ε∞, and HISS is a double range-separated hybrid. An even number of electrons was relaxed without spin, and then tested for a lower magnetic state in r²SCAN, but not in the hybrids. \"HSE06, relaxed\" is no single point, but has each structure converged again in HSE06. At each charge DFT relaxed starting structures about the site. Where a first round of those gave a form of the wanted sort, with an even number of electrons, a learned potential proposed more. The lowest form of that sort was taken, which needn't be the lowest in the cell. Where hops were searched, it then settled, step by step, into any lower minimum that it reaches with its charge kept, either over less than 0.2 eV or, if that minimum is no hop away, by a way no higher than its lowest hop. The film wasn't annealed about it. At +1 it's the ion Cl⁻ at the chosen O's site, or within 2.5 Å of it. At −1, r²SCAN searched for a form that traps two further electrons on metals, of which one lies within 4.2 Å of that site or of the ion. Where there is none, or the level (+1/−1) lies over the conduction edge, it's a shallow donor as far as this search shows, and any such trap is at most metastable. Its starts had the ion at or beside its site, so that form and level are for an ion that has had no time to diffuse away. Parting into a neutral vacancy and a distant ion is often lower, and is estimated apart, where both were calculated. That adds the vacancy's formation energy to that of the added ion that is its cell's lowest in r²SCAN, with no interaction or barrier. Charge 0 wasn't searched, since all three traps of one electron that we tested gave it to the band in a larger cell. A formation energy has the Fermi level at the same method's conduction edge, counts Cl from ½Cl₂ and O from ½O₂ at rest, and has Kumagai and Oba's correction for a charge's images. A level (q/q′) is the Fermi level at which those charges' lowest forms tie. Unless they say otherwise, levels are counted from the same method's conduction edge in the perfect cell, with its atoms at rest, so a positive one is in the band. The valence edge is that cell's highest filled level, and a level under it means that the holes would rather be in the band. Two charges' forms may lie at different places, and what is calculated from both then includes the energy of that move. The edges are from a 2×2×2 mesh through Γ. Electrons that spread over more than a quarter of the atoms are the band's, and give no value. Atoms' charges and spins, lengths and harmonic wavenumbers are r²SCAN's, the last with all but the defect's own atoms held. A free energy adds the ideal gases, those atoms' modes and an O₂'s spin states, less the chosen O's three modes for each O of the film that those atoms include or replace, and no other change in the film's vibrations or edges. To see whether the glass itself had relaxed, each of r²SCAN's forms was undone and relaxed, which can miss a gain. A form one hop away wasn't, and may include one. It's the end of a hop that was recorded, and others may end lower. In, Ga and Zn count as bonded to O, F or N within 2.65, 2.35 and 2.5 Å, and to Cl within 0.35 more. Two anions are bonded within 2.1 Å, or 2.3 with Cl. A metal's count of O leaves out an added O₂. Its bond to O is broken or made if it passes that length by 0.15 Å on both sides. Coordinates are in Å from the middle of the defect's anions, or from the O that has most of a lone hole, as are a form's distances to the chosen site and to other forms. The film's change leaves out any atom that is added or taken out, with its bonds.", "film's_making": "The film is modelled by 8 cubic, periodic and stoichiometric cells of 162 atoms, with no surface and no hydrogen of their own. A learned potential cooled each from a melt, at 30 K/ps from 1,900 to 700 K, at no pressure. Most compositions were cooled more slowly, but those like this one then tend to crystallise. r²SCAN relaxed the cells to zero pressure, though a cube keeps a shear stress of about 1 GPa, and aged them: it put a vacancy (neutral, and +2) or a proton at each O, or a hydride beside each metal atom, relaxed, undid that and relaxed again, and kept any form that was over 0.04 eV lower with no O–O or metal–metal bond. A wider search can still find lower ones. A sputtered or ALD film isn't made so, and its structure may differ.", "known_errors": "At 30 sites of ten such defects in three compositions, r²SCAN's search was repeated with up to twice the starts and other random shakes. Of their 55 forms, 51 kept their energy within 0.05 eV. The other four differed by 0.3 to 0.5 eV (20 to 35% of r²SCAN's mean gap), two each way, so a search can miss a lower form. The two that fell were among the five traps beside F or Cl, so the level (+1/−1) may well be too high, there by 0.15 eV. In cells four times as large, relaxed again in r²SCAN at the lower cutoff and with no new search, 55 formation energies moved by 0.13 eV, and 39 levels by 0.12 (root mean squares; both about 9% of that gap). Those of charged added O, of two holes and of two trapped electrons moved by up to 0.5. At the same structures, 16 r²SCAN levels differed in VASP by 0.04 eV, and 47 formation energies by 0.08 (root mean squares; 3 and 6% of that gap). At 15 sites this defect's formation energy at +1 was higher there, by 0.13 eV (9%) on average, for a reason that we haven't traced. From each method's conduction edge, 27 two-electron levels of added O, and of N, F or Cl in an O's place, lay on average 0.60 eV higher in r²SCAN than in the RPA with G₀W₀'s edge, and 0.42 higher in HSE06 (20 and 14% of G₀W₀'s gap). DD-PBE0's and HISS's differed from the RPA's by 2 and 4% of it (root mean squares).", "lab_check": "No energy or level of this defect in an amorphous film was compared with a measurement, so those and their trends with composition are unchecked. In crystals, the enthalpies of making ZnCl₂, GaCl₃ and InCl₃ from their metals' oxides and Cl₂, with O₂ given off, were compared with measured ones, at 298 K and with r²SCAN's harmonic modes. HSE06's were 0.06 eV off for each Cl (a root mean square; 25% of these small enthalpies), within our bar of 0.2 eV, r²SCAN's 28%, DD-PBE0's 24% and HISS's 9%. HSE06's changes between metals were off by 12% of the measured changes, within our bar of 50%. None has dispersion, which would lower these open crystals, so errors may cancel there. HSE06's gap of amorphous InGaZnO₄ is 21% under measured ones, and DD-PBE0's and HISS's are 8 to 9% over.", "cell": {"atoms": "In18 Ga18 Zn36 O90", "side_Å": 12.79, "film's_density_g/cm³": 5.67}, "site": "cell 2, site 126 (In2Zn), an O that was chosen at random, apart from its cell's others, though its defect then led to a lower form of the cell", "that_O_in_the_perfect_film": {"its_metals_(and_how_many_O_each_has)": "Zn at 2.00 Å (4 O), In at 2.07 Å (5 O), In at 2.15 Å (5 O)", "Bader_charge_e": -1.28, "electron's_potential_energy_over_the_mean_at_O_eV": 0.02, "atoms_within_3.5_Å_of_it_xyz": "O 0.00 0.00 0.00; Zn 0.80 -0.30 1.81; In 1.74 -0.46 -1.01; In -0.68 1.92 -0.70; O -1.93 1.91 0.93; O 2.64 -0.08 1.16; In -2.58 -0.08 1.32; O -2.19 0.92 -1.89; O -2.74 -1.58 -0.25; Zn -2.26 -0.94 -2.06; O 2.15 1.35 -1.99; O 0.72 -2.21 2.41; O 1.06 3.21 -0.42"}, "cell's_gap_eV": {"r²SCAN": 1.28, "HSE06": 2.43, "DD-PBE0": 3.41, "HISS": 3.3, "HSE06, relaxed": 2.49}, "calculated_static_permittivity_in_the_correction": 11.5, "charges": [{"charge": "+1", "starting_structures": "22", "it_is": "a chloride ion", "its_anions": [{"atom": "Cl", "its_metals_(and_how_many_O_each_has)": "Zn at 2.49 Å (3 O), In at 2.63 Å (4 O), In at 2.68 Å (4 O), In at 2.73 Å (4 O)", "Bader_charge_e": -0.67}], "from_the_chosen_site_Å": 0.57, "film's_change": {"furthest_move": "O by 1.26 Å", "move_over_0.5_Å": "4 O, 1 Ga and 1 In", "bonds_broken": "1 In–O and 1 Ga–O", "bonds_made": "1 In–O, 1 Ga–O and 1 Zn–O"}, "atoms_within_3.5_Å_xyz": "Cl 0.00 0.00 0.00; Zn 1.70 -0.33 1.79; In -2.32 -0.54 1.10; In 2.31 -0.47 -1.28; In -0.70 2.36 -1.19; O -1.80 0.81 -2.21; O 2.93 0.45 0.55; O -2.38 -1.80 -0.59; Zn -1.86 -1.06 -2.36; O 1.31 -2.22 2.16; O 0.83 0.37 3.32; O -2.03 2.79 0.24", "its_own_atoms'_wavenumbers_cm⁻¹": [249, 189, 114], "of_which_the_images'_correction_in_r²SCAN_eV": 0.14, "to_add_for_a_free_energy_eV": {"against": "1 bar of Cl₂ and 0.2 bar of O₂"}}, {"charge": "−1", "starting_structures": "46, of which 25 shared their charge with a band, or had no bond to hold it", "it_is": "a chloride ion, with two electrons trapped near it", "its_anions": [{"atom": "Cl", "its_metals_(and_how_many_O_each_has)": "Zn at 2.36 Å (3 O), In at 2.60 Å (3 O), In at 2.88 Å (5 O)", "Bader_charge_e": -0.69}], "trapped_electrons": {"of_the_highest_filled_level": "In with 3 O has 17% (and gains 0.56 e), In with 3 O has 17% (and gains 0.49 e)", "closest_of_those_metals": "In–In at 2.74 Å, against 3.29 in the perfect film"}, "from_the_chosen_site_Å": 0.4, "film's_change": {"furthest_move": "O by 1.50 Å", "move_over_0.5_Å": "3 O and 2 In", "bonds_broken": "2 In–O", "bonds_made": "2 Zn–O"}, "atoms_within_3.5_Å_xyz": "Cl 0.00 0.00 0.00; Zn 1.12 -0.16 2.07; In 2.04 0.50 -1.53; In -2.52 0.25 1.36; O -2.72 -1.20 -0.27; Zn -2.24 -0.46 -2.04; In -0.97 2.86 -0.67; O -2.06 1.40 -1.87; O -1.91 2.26 1.01; O 0.74 -2.00 2.55; O 2.88 0.17 1.67; O 1.66 -1.18 -2.66; O 0.50 -3.32 -0.15; In -1.54 -3.02 -0.36", "its_own_atoms'_wavenumbers_cm⁻¹": [225, 203, 120], "trapped_electrons'_Kohn–Sham_level_from_the_conduction_edge_eV": {"r²SCAN": -0.4, "HSE06": -1.05, "DD-PBE0": -1.93, "HISS": -1.58, "HSE06, relaxed": -1.14}, "of_which_the_images'_correction_in_r²SCAN_eV": 0.1, "to_add_for_a_free_energy_eV": {"against": "1 bar of Cl₂ and 0.2 bar of O₂"}}], "between_the_charges'_forms_in_r²SCAN_Å": {"+1 and −1": 0.7}, "notes": ["Adding this defect and undoing it lowered the cell by 1.18 eV in r²SCAN, so the search began again from the lower cell, in which the chosen O may have moved, and all values are counted from that.", "At charge +1, this is the form into which it settled while its hops were searched, 0.10 eV under the first search's lowest in r²SCAN. ", "At charge −1, in r²SCAN, the highest filled level lies within 0.55 eV of the conduction edge, so in a larger cell the band may take its electrons.", "In r²SCAN, HSE06 and relaxed HSE06 it's a shallow donor here, unless the ion can leave its site behind, and this form at −1 is at most metastable."], "note_on_the_runs": "A run of rough relaxations has up to four, with the time of all and the steps of the longest.", "run_times": ["rough r²SCAN relaxations of a search, in our DFT code, 152 runs (162 atoms): 61 to 3,747 s each on 4 vCPUs (AMD EPYC, AMD EPYC 9755, Intel Xeon).", "relaxations with a learned potential, and not DFT, 4 runs (162 atoms): 4 to 9 s each on one shared H100.", "r²SCAN relaxation and single point, in our DFT code, 11 runs (162 atoms): 135 to 684 s each on 8 vCPUs (AMD EPYC, AMD EPYC 9755, Intel Xeon, Intel Xeon 6975P-C).", "single points in HSE06, DD-PBE0, HISS, with the search for lower states, in our DFT code, 5 runs (162 atoms): 42 to 52 s each on one H100.", "HSE06 relaxation and single point, in our DFT code, 5 runs (162 atoms): 24 to 26 s each on one H100.", "r²SCAN force constants by finite differences, in our DFT code, 6 runs (162 atoms): 144 to 657 s each on 8 vCPUs (AMD EPYC, Intel Xeon).", "the molecule Cl₂ in each method, with its modes, in our DFT code (2 atoms): 194 s on 8 vCPUs (Intel Xeon).", "the molecule O₂ in each method, in our DFT code (2 atoms): 54 s on one H200.", "rough r²SCAN relaxations of a search, in our DFT code (162 atoms): 45 s on 8 vCPUs (AMD EPYC).", "single points in r²SCAN, HSE06, DD-PBE0, HISS, with the search for lower states, in our DFT code (162 atoms): 126 s on one H100.", "single points in HSE06, with the search for lower states, in our DFT code (162 atoms): 45 s on one H100."]}